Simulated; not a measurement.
{"formula": "Ga2AsP", "space_group": "P-4m2", "property": "point defect", "of": {"defect": "P vacancy"}, "method": {"name": "DD-RSH-CAM supercell at one k-point, with the atoms held where r²SCAN left them after a search in PBEsol, and corrected for its size", "program": "VASP 6.6.1, with our DFT code for the band gap and the permittivities, and pydefect 0.10.1 for the correction", "known_error": "Seven anion vacancies' levels were 0.2 eV from measured ones on average."}, "notes": ["The remaining notes are on the crystal's structure and ground state.", "The gap in r²SCAN is typically 20 to 30% too narrow, by our tests."], "caution": "Some of these results are doubtful; see the notes after them.", "values": {"host_band_gap_eV": 1.9, "stable_charges": [3, 1, -1, -2, -3], "further_charges_may_be_stable": true, "transition_levels": [{"charges": "+3/+1", "above_valence_band_eV": 0.09, "below_conduction_band_eV": 1.81}, {"charges": "+1/-1", "above_valence_band_eV": 1.02, "below_conduction_band_eV": 0.88}, {"charges": "-1/-2", "above_valence_band_eV": 1.84, "below_conduction_band_eV": 0.06}, {"charges": "-2/-3", "above_valence_band_eV": 1.85, "below_conduction_band_eV": 0.05}]}, "structure": {"cell": {"a": 3.929, "c": 5.559}, "sites": [["Ga", "2g", 0, 0.5, 0.2585], ["As", "1a", 0, 0, 0], ["P", "1c", 0.5, 0.5, 0.5]], "relaxed_in": "r²SCAN", "starting_structure": "an ordered model of a disordered alloy, made by putting other elements into a structure from the Materials Project or the Crystallography Open Database and relaxing it with the learned potential PET-OMat"}, "ground_state": {"method": "r²SCAN", "program": "our DFT code", "energy_above_hull_meV_per_atom": 8, "magnetic_order": "none"}, "notes_on_the_results": {"notes": ["Charges from +3 to −3 were calculated, in a supercell of 48 atoms whose images lie 10.4 Å apart. There, at one mean-value k-point, away from Γ, VASP relaxed 19 defect structures with PBEsol, and then, with r²SCAN, the best at each charge that the defect held. A relaxation stops, often at its first step in the second functional, once it is predicted to gain under 4 meV more in the first or 8 meV in the second, and that gain is counted. One that runs out of steps may have up to 50 meV left. The size correction (after Kumagai and Oba) uses a static permittivity of 12.3.", "VASP then ran DD-RSH-CAM on seven of the defect's structures and on the perfect cell, with the atoms held. Those are the states that were stable in r²SCAN or might become so, and the hybrid hasn't tested any other charge. The valence-band top is the perfect cell's highest level, moved by r²SCAN's step from its k-point to the true top, and the gap of 1.9 eV is DD-RSH-CAM's by our DFT code. DD-RSH-CAM's share of exact exchange falls from 100% at short range to 10% at long range, which is the inverse of the crystal's electronic permittivity, and is half way between at 0.4 Å.", "As the Fermi level rises through the gap, the defect's charge goes from +3 to +1, then −1, then −2, then −3. (+3/+1) lies 0.09 eV above the valence-band top and 1.81 eV below the conduction-band bottom. It takes more than one electron at once (negative U), and there the charge +2 lies 0.11 eV higher. (+1/−1) lies 1.02 eV above the valence-band top and 0.88 eV below the conduction-band bottom. It takes more than one electron at once, but there the charge 0 lies 0.05 eV higher, so near that a negative U isn't shown. (−1/−2) lies 1.84 eV above the valence-band top and 0.06 eV below the conduction-band bottom. (−2/−3) lies 1.85 eV above the valence-band top and 0.05 eV below the conduction-band bottom.", "Counting from the valence-band top, the study from r²SCAN's energies, in HSE06's gap of 1.9 eV, has (+3/+1) at 0.03 eV; (+1/−1) at 0.91 eV; (−1/−2) at 1.66 eV; (−2/−3) at 1.71 eV. That puts (+3/+1) 1.87 eV, (+1/−1) 0.98 eV, (−1/−2) 0.23 eV and (−2/−3) 0.18 eV below HSE06's conduction-band bottom.", "At a charge of +3, its 4 nearest Ga (at first 2.38 Å away) move about 0.55 Å outwards. At a charge of +1, its 4 nearest Ga (at first 2.38 Å away) move by up to 0.5 Å outwards and 0.4 Å inwards. At a charge of −1, its 4 nearest Ga (at first 2.38 Å away) move about 0.35 Å inwards. At a charge of −2, with one unpaired electron and 40% of the atoms' spin on two Ga, its 4 nearest Ga (at first 2.38 Å away) move about 0.4 Å inwards. At a charge of −3, its 4 nearest Ga (at first 2.38 Å away) move by 0.4 to 0.8 Å inwards.", "That near the valence-band top, and at so high a charge, (+3/+1) may not lie in the gap at all, given the error of the correction for the cell's size. That near the conduction-band bottom, and at so high a charge, (−1/−2) and (−2/−3) may not lie in the gap at all, given the error of the correction for the cell's size. Not every starting structure settled in the search for a distortion that traps a hole at a charge of −1, so a lower state at a charge of 0 may have been missed.", "The charge −2 is stable by only 0.01 eV, which is within this method's error, so it may not be stable at all.", "Another form of this crystal is 4 meV per atom lower, so this one may be unstable to a distortion that this supercell can't hold."]}, "run_times": {"this_property": ["Our DFT code, r²SCAN DFPT permittivity and Born charges with their ground state (4 atoms, 245 k-points, 1,183-point k-mesh for the density and further k-points of its own for the field's response): 43 s on 4 vCPUs (AMD EPYC).", "Our DFT code, RPA@r²SCAN dielectric matrix at one q-point with its ground state (4 atoms, 4 k-points, 770 empty bands, 150 eV screening cutoff): 8 s on 4 vCPUs (AMD EPYC).", "Our DFT code, DD-RSH-CAM single point (4 atoms, 108 k-points): 12 s on 16 vCPUs (AMD EPYC).", "Our DFT code, DD-RSH-CAM's screened stand-in single point with band energies (4 atoms, 108 k-points, bands at 1 k-point): 18 s on 16 vCPUs (AMD EPYC).", "Our DFT code, r²SCAN single point (4 atoms, 96 k-points): 5 s on 4 vCPUs (AMD EPYC).", "Our DFT code, HSE06 single point with band energies (4 atoms, 108 k-points, bands at 1 k-point): 13 s on 16 vCPUs (AMD EPYC).", "Our DFT code, r²SCAN single point with band energies (4 atoms, 216 k-points, bands at 4 k-points): 7 s on 4 vCPUs (AMD EPYC).", "Our DFT code, r²SCAN DFPT Γ-point phonons, permittivity and Born charges with their ground state (4 atoms, 245 k-points, 1,183-point k-mesh for the density and further k-points of its own for the field's response): 41 s on 4 vCPUs (AMD EPYC).", "pydefect, finite-size charge corrections, 28 runs: 2 s each on 4 vCPUs, summing to 56 s.", "Its runs, timed or not, include those on the perfect crystal, and the semilocal search for the defect's structures."]}}